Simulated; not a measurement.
{"formula": "Mn3Fe", "space_group": "Pmmm", "property": "electric field gradients and quadrupole couplings", "method": {"name": "r²SCAN", "program": "dft", "known_error": "In our tests on 74 crystals, none a known magnet or with a U, 83 quadrupole couplings lay typically 10% from the measured ones, but small ones can be far off, and in four salts with nearly degenerate d orbitals Fe's Mössbauer splittings were mostly 1.6 to 3 times too large."}, "notes": ["The gradients are for atoms at rest. Vzz is the tensor's principal value of largest size. A coupling is the size of eQVzz/h, for the isotope's tabulated quadrupole moment Q (Stone, IAEA, INDC(NDS)-0833, 2021). A site's number counts its element's sites in the structure's order.", "The gradients are those of the magnetic state, whose order, uneven filling of the orbitals or slight distortion can give a site a gradient or an asymmetry that the structure's symmetry forbids. Where it makes a site's atoms differ, the largest is given. An NQR line leaves out the hyperfine field of that order, which would split it.", "The remaining notes are on the crystal's structure and ground state.", "r²SCAN puts the magnetic metals Cr, Fe and Co too low in energy beside many of their compounds, so one that has been made can seem unstable, most of all where that element is among its competing phases.", "r²SCAN can give a metal moments that are too large, or that the real one lacks, and can choose the wrong order.", "r²SCAN's large moments on Mn made several metals' volumes over 5% too large in our tests."], "caution": "Some of these results are doubtful; see the notes after them.", "structure": {"cell": {"a": 2.854, "b": 3.25, "c": 5.704}, "sites": [["Mn", "1a", 0, 0, 0], ["Mn", "2t", 0.5, 0.5, 0.2575], ["Fe", "1c", 0, 0, 0.5]], "relaxed_in": "r²SCAN", "starting_structure": "a calculated one from the Materials Project"}, "values": {"sites": {"Mn1": {"Vzz_1e21_V_per_m2": 1.22, "asymmetry": 0.43, "Vzz_axis": "along a (towards a neighbouring Mn)", "isotope": "55Mn", "quadrupole_coupling_size_MHz": 9.77, "highest_NQR_line_MHz": 2.83}, "Mn2": {"Vzz_1e21_V_per_m2": -0.67, "asymmetry": 0.71, "Vzz_axis": "along a (towards a neighbouring Mn)", "isotope": "55Mn", "quadrupole_coupling_size_MHz": 5.34, "highest_NQR_line_MHz": 1.48}, "Fe": {"Vzz_1e21_V_per_m2": -2.84, "asymmetry": 0.24}}}, "ground_state": {"method": "r²SCAN", "program": "dft", "energy_above_hull_meV_per_atom": 40, "magnetic_order": "ferrimagnetic"}, "notes_on_the_results": {"notes": ["By Löwdin's projections, Mn1's d orbitals hold 5.58 electrons, and dxy + dx²−y² − (dxz + dyz)/2 − dz² is −0.05, with z along the axis of Vzz; Mn2's d orbitals hold 5.74 electrons, and dxy + dx²−y² − (dxz + dyz)/2 − dz² is −0.02, with z along the axis of Vzz. These counts move charge from anions to cations, so they compare only between sites with like neighbours, and to about 0.03 electron. A positive imbalance makes Vzz more positive, but uneven p orbitals, which aren't counted, often outweigh it.", "At Fe, a coarser mesh of k-points may change the gradient by up to a quarter, or by 0.04 × 10²¹ V/m² where it is small.", "The remaining notes are on the crystal's structure and ground state.", "The crystal's relaxation moved far from the starting structure."]}, "run_times": {"this_property": ["r²SCAN single point with electric field gradients, 2 runs (4 atoms, spin-polarised): 54 s (7,200 k-points) and 2.0 min (18,850 k-points) on 16 vCPUs (AMD EPYC).", "r²SCAN single point (4 atoms, 3,840 k-points, spin-polarised): 38 s on 16 vCPUs (AMD EPYC).", "Together these used 56 vCPU-minutes."]}}